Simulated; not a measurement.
{"formula": "Ti2Fe2RhPtGa2", "space_group": "P-4m2", "property": "Bader charges", "method": {"name": "r²SCAN, with Bader's analysis of the density", "program": "our DFT code", "known_error": "In our tests on over 100 crystals, our DFT code's and VASP's mean charges of an element differed by 0.01 e in the median, and by about 0.3 e at most, in perchlorates, where our DFT code's match a calculation with all the electrons."}, "notes": ["Sites are numbered by element in the order of the structure's list, and are given only where an element's atoms differ by 0.05 e or more.", "A Bader charge is not an oxidation state: in a salt it's usually smaller, and in an alloy it also counts how the atoms share the space.", "Our own script averages the atoms' charges, and gives any maximum of the density on a bond between two like atoms of a non-metal or metalloid to those atoms.", "Electrons between the atoms, as in an electride, count as an atom's unless the density has a maximum there.", "The values leave out spin–orbit coupling.", "The remaining notes are on the crystal's structure and ground state.", "r²SCAN puts the magnetic metals Cr, Fe and Co too low in energy beside many of their compounds, so one that has been made can seem unstable, most of all where that element is among its competing phases.", "r²SCAN can give a metal moments that are too large, or that the real one lacks, and can choose the wrong order."], "caution": "The crystal's structure or ground state is in some doubt; see the notes after the results.", "structure": {"cell": {"a": 4.225, "c": 6.109}, "sites": [["Ti", "2g", 0, 0.5, 0.2451], ["Fe", "1a", 0, 0, 0], ["Fe", "1c", 0.5, 0.5, 0.5], ["Rh", "1b", 0.5, 0.5, 0], ["Pt", "1d", 0, 0, 0.5], ["Ga", "2g", 0, 0.5, 0.7535]], "relaxed_in": "r²SCAN", "starting_structure": "a calculated one from the Open Quantum Materials Database"}, "values": {"mean_charges_e": {"Ti": 1.43, "Fe": -0.21, "Rh": -1.26, "Pt": -1.6, "Ga": 0.21}, "charges_of_unlike_sites_e": {"Fe1": -0.27, "Fe2": -0.14}, "mean_basin_volumes_Å3": {"Ti": 9.2, "Fe": 13.1, "Rh": 18.5, "Pt": 20.8, "Ga": 12.6}}, "ground_state": {"method": "r²SCAN", "program": "our DFT code", "energy_above_hull_meV_per_atom": 52, "magnetic_order": "antiferromagnetic"}, "notes_on_the_results": {"notes": ["The remaining notes are on the crystal's structure and ground state.", "In its magnetic order, a distortion shifts atoms by up to 0.01 Å, which is averaged out in the structure that is given."]}, "run_times": {"this_property": ["Our DFT code, r²SCAN single point with Bader charges (32 atoms, 216 k-points, spin-polarised): 4.5 min on 16 vCPUs (AMD EPYC)."]}}